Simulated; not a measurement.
{"formula": "MgGa8Al2", "space_group": "P-1", "property": "electric field gradients and quadrupole couplings", "method": {"name": "r²SCAN", "program": "dft", "known_error": "In our tests on 74 crystals, 83 quadrupole couplings of various elements lay typically 10% from the measured ones, and within 25% four times in five, though small ones can be far off."}, "notes": ["The gradients are for atoms at rest. Vzz is the tensor's principal value of largest size. A coupling is the size of eQVzz/h, for the isotope's tabulated quadrupole moment Q (Stone, IAEA, INDC(NDS)-0833, 2021). A site's number counts its element's sites in the structure's order.", "The remaining notes are on the crystal's structure and ground state.", "The crystal's structure is within 0.1 Å of space group C2/m."], "caution": "Some of these results are doubtful; see the notes after them.", "values": {"sites": {"Mg": {"Vzz_1e21_V_per_m2": -0.61, "asymmetry": 0.19, "isotope": "25Mg", "quadrupole_coupling_size_MHz": 2.93, "highest_NQR_line_MHz": 0.873}, "Ga1": {"Vzz_1e21_V_per_m2": 2.33, "asymmetry": 0.58, "isotope": "69Ga", "quadrupole_coupling_size_MHz": 9.65, "highest_NQR_line_MHz": 5.09}, "Ga2": {"Vzz_1e21_V_per_m2": 3.05, "asymmetry": 0.49, "isotope": "69Ga", "quadrupole_coupling_size_MHz": 12.6, "highest_NQR_line_MHz": 6.54}, "Ga3": {"Vzz_1e21_V_per_m2": 2.28, "asymmetry": 0.24, "isotope": "69Ga", "quadrupole_coupling_size_MHz": 9.44, "highest_NQR_line_MHz": 4.76}, "Ga4": {"Vzz_1e21_V_per_m2": null}, "Al": {"Vzz_1e21_V_per_m2": 0.55, "asymmetry": 0.16, "Vzz_axis": "at 53° to its shortest bond (to Ga)", "isotope": "27Al", "quadrupole_coupling_size_MHz": 1.94, "highest_NQR_line_MHz": 0.579}}}, "structure": {"cell": {"a": 3.843, "b": 6.864, "c": 7.838, "alpha": 74.5, "beta": 76.21, "gamma": 90.05}, "sites": [["Mg", "1a", 0, 0, 0], ["Ga", "2i", 0.0981, 0.4231, 0.807], ["Ga", "2i", 0.1794, 0.8945, 0.6392], ["Ga", "2i", 0.3498, 0.8228, 0.2993], ["Ga", "2i", 0.45, 0.2963, 0.0997], ["Al", "2i", 0.2785, 0.3765, 0.443]], "relaxed_in": "r²SCAN", "starting_structure": "a calculated one from the Alexandria database"}, "ground_state": {"method": "r²SCAN", "program": "dft", "energy_above_hull_meV_per_atom": 108, "magnetic_order": "none"}, "notes_on_the_results": {"notes": ["In 10²¹ V/m², Vzz comes out as −0.52 (asymmetry 0.37) at Ga4. That isn't given as a value, since it changes much with the k-points.", "At Al, a coarser mesh of k-points changes the gradient by 8%.", "By Löwdin's projections, Al's p orbital along the axis of Vzz holds 0.60 electrons, and the two across it 0.63 each on average. These counts move charge from anions to cations, so they compare only between sites with like neighbours, and to about 0.03 electron. In our tests an imbalance of under 0.2 electron followed the gradient poorly.", "At Mg, Ga1, Ga2 and Ga3, a coarser mesh of k-points may change the gradient by up to a quarter, or by 0.04 × 10²¹ V/m² where it is small."]}, "run_times": {"this_property": ["r²SCAN single point with electric field gradients, 2 runs (11 atoms): 24 s (504 k-points) and 29 s (980 k-points) on 16 vCPUs (AMD EPYC).", "r²SCAN single point (11 atoms, 528 k-points): 26 s on 16 vCPUs (AMD EPYC).", "Together these used 21 vCPU-minutes."]}}